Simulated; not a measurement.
{"formula": "RuAl2", "space_group": "Fddd", "property": "surface energy and band edges", "of": {"face": "(0 1 0)", "termination": "Al, with Ru at 0.63 Å beneath it as cut"}, "method": {"name": "r²SCAN on a slab, with HSE06 for the band edges that are marked so", "program": "dft", "known_error": "In our tests on ten faces, ionisation energies were on average 0.4 eV off in HSE06 and 0.8 in r²SCAN, and up to 1.1 and 1.7 too low (MgO), and seven faces' affinities 0.3 and 0.4 eV off on average, and up to 0.9 and 1.2; the surface energy is untested."}, "notes": ["The band edges given are the crystal's own.", "The surface stress is rough: in our test on one face of a metal, it went from 0.8 to 1.9 N/m with the mesh and the thickness.", "The cut breaks 29.0 Ru–Al (2.63 to 2.72 Å), 19.4 Al–Al (2.60 to 2.73 Å) and 9.7 Ru–Ru (3.19 Å) bonds per nm², for the two new faces together.", "The slab is bare and stoichiometric. A learned potential (PET-OMat) chose its cut and starting positions, from which r²SCAN relaxed it, with its middle held. A reconstruction may have been missed.", "The remaining notes are on the crystal's structure and ground state.", "In an intermetallic compound, boride, carbide or silicide of a transition metal, the gap in r²SCAN can be too wide as well as too narrow."], "caution": "Some of these results are doubtful; see the notes after them.", "values": {"surface_energy_J_per_m2": 2.59, "ionisation_energy_eV": 4.39, "electron_affinity_eV": 4.22, "ionisation_energy_hse06_eV": 4.46, "electron_affinity_hse06_eV": 3.87, "work_function_eV": 4.86, "gap_at_face_eV": 0.0, "tensile_surface_stress_averaged_over_directions_N_per_m": 1.8, "outer_atoms_move_out_from_slab_middle_A": {"Al": -0.08}}, "structure": {"origin_choice": 2, "cell": {"a": 4.706, "b": 7.979, "c": 8.783}, "sites": [["Ru", "8a", 0.125, 0.125, 0.125], ["Al", "16f", 0.125, 0.454, 0.125]], "relaxed_in": "r²SCAN", "starting_structure": "a calculated one from the Materials Project", "slab": {"atoms": 36, "thickness_A": 23.9, "surface_cell": {"a": 4.71, "b": 4.98, "gamma": 118.2}}}, "ground_state": {"method": "r²SCAN", "program": "dft", "energy_above_hull_meV_per_atom": 0, "magnetic_order": "none"}, "notes_on_the_results": {"notes": ["The face has states of its own at the Fermi level. Moments or a larger reconstruction could open a gap and lower the energy.", "In the slab's middle the Fermi level lies 0.5 eV under the crystal's gap. In a thick crystal, charge would pass between the face and the inside and bend the bands, so the ionisation energy and the affinity may be too low by about as much.", "The band edges in HSE06 rest on its gap for the crystal, of 0.59 eV. In our tests on eight semiconductors of Ru or Ir, HSE06's gaps were 0.3 eV wider than measured on average, and r²SCAN's were the nearer in six.", "HSE06 was run on a mesh that is coarse for a slab with no gap, so its band edges are less sure."]}, "run_times": {"this_property": ["The learned potential PET-OMat, first guess at the structure, which DFT may not use (6 atoms): 8 s on 4 vCPUs (AMD EPYC).", "The learned potential PET-OMat, screening and relaxations of candidate slabs, 3 runs (at most 128 atoms): from 25 s (1 face) to 99 s (14 faces) on 16 vCPUs, summing to 2.9 min.", "r²SCAN relaxation in a fixed cell, 9 runs (cell with vacuum): from 22 s (24 atoms, 25 k-points, 4 steps) to 3.0 min (36 atoms, 64 k-points, 4 steps) on 16 vCPUs, summing to 12 min.", "r²SCAN single point, 7 runs (cell with vacuum): from 12 s (24 atoms, 25 k-points) to 1.8 min (36 atoms, 144 k-points) on 16 vCPUs, summing to 6.8 min.", "r²SCAN single point, 5 runs: from 15 s (24 atoms, 25 k-points, cell with vacuum) to 42 s (6 atoms, 2,376 k-points) on 4 vCPUs (AMD EPYC), summing to 2.3 min.", "HSE06 single point with band energies (6 atoms, 180 k-points, bands at 7 k-points): 33 s on 16 vCPUs (Intel Xeon).", "r²SCAN single point with band energies, 2 runs (6 atoms, bands at 1 k-point): 3 s (256 k-points) and 5 s (180 k-points) on 4 vCPUs (AMD EPYC).", "HSE06 single point, 3 runs (24 atoms, 25 k-points, cell with vacuum): 2.5 to 5.3 min each on 16 vCPUs, summing to 12 min.", "Together these used 9.3 vCPU-hours.", "These runs were for 3 cuts of its faces together."]}}